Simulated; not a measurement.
{"formula": "In5GaS6", "space_group": "P2_1/m", "property": "band gap under pressure", "method": {"name": "r²SCAN, from cells of slightly less and more volume with the shape and atoms relaxed, at 0 K", "program": "dft", "known_error": "In our tests of r²SCAN on nine mostly stiff crystals without moments, the gap's dE/d ln V was on average 1.0 eV from the measured one and its dE/dP 7 meV per GPa, though a soft crystal's error per GPa can be many times that."}, "notes": ["The remaining notes are on the crystal's structure and ground state.", "The gap in r²SCAN is typically 20 to 30% too narrow, by our tests."], "caution": "Some of these results are doubtful; see the notes after them.", "values": {"gap_slope_with_pressure_meV_per_GPa": null, "gap_slope_with_log_volume_eV": null, "least_direct_gap_slope_with_log_volume_eV": 0.78, "hydrostatic_bulk_modulus_GPa": 26.5}, "structure": {"cell": {"a": 8.831, "b": 3.923, "c": 17.421, "beta": 93.78}, "sites": [["In", "2e", 0.0364, 0.25, 0.1251], ["In", "2e", 0.1116, 0.25, 0.6182], ["In", "2e", 0.3124, 0.25, 0.5005], ["In", "2e", 0.657, 0.25, 0.9514], ["In", "2e", 0.7582, 0.25, 0.1863], ["Ga", "2e", 0.3311, 0.25, 0.2907], ["S", "2e", 0.0588, 0.25, 0.3646], ["S", "2e", 0.1649, 0.25, 1.0007], ["S", "2e", 0.3124, 0.25, 0.7326], ["S", "2e", 0.5342, 0.25, 0.087], ["S", "2e", 0.5965, 0.25, 0.5762], ["S", "2e", 0.7945, 0.25, 0.8212]], "relaxed_in": "r²SCAN", "starting_structure": "a guess, made by putting other elements into another crystal's structure, and relaxing or resizing it with learned potentials"}, "ground_state": {"method": "r²SCAN", "program": "dft", "energy_above_hull_meV_per_atom": 79, "band_gap_eV": 1.25, "magnetic_order": "none"}, "notes_on_the_results": {"notes": ["With 2% less and more volume (steps of 0.02 in ln V), and the shape and atoms relaxed, the pressure changes by +0.59 and −0.47 GPa, which is a bulk modulus of 26.5 GPa. Each 1% of volume changes a by 0.35%, b by 0.16% and c by 0.47%, and the angles too.", "The r²SCAN gap changes by −48 meV when squeezed and by +59 meV when stretched. Those make no single slope. The squeezed side alone gives a dE/d ln V of 2.38 eV and the stretched side 2.93, and neither counts as a result.", "The least direct gap changes by −12 meV when squeezed and by +19 meV when stretched, so its dE/d ln V is 0.78 eV and its dE/dP is −29.4 meV per GPa. The two sides differ, so that slope is rough.", "Its elastic constants didn't settle whether the structure is mechanically stable, and these results are for it with its symmetry kept.", "A slope of under 1 eV in the volume is within the method's error, so even its sign is unsure."]}, "run_times": {"this_property": ["r²SCAN relaxation in a fixed cell, 9 runs (24 atoms, 80 k-points): from 39 s to 1.7 min (both of those: 6 steps) on 16 vCPUs (Intel Xeon), summing to 10 min.", "r²SCAN single point with band energies, 3 runs (24 atoms, 16 k-points, bands at 47 k-points): 21 to 25 s each on 16 vCPUs (Intel Xeon), summing to 69 s.", "Together these used 3.0 vCPU-hours."]}}